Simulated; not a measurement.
{"formula": "Sc7Sn", "space_group": "Fm-3m", "property": "a calculation that gave no result", "of": {"calculation": "magnetocrystalline anisotropy", "settings": {"functional": "r2SCAN", "self-consistent": false}}, "method": {"name": "magnetocrystalline anisotropy, for the crystal as relaxed in r²SCAN", "program": "dft"}, "notes": ["The remaining notes are on the crystal's structure and ground state.", "r²SCAN can give a metal moments that are too large, or that the real one lacks, and can choose the wrong order."], "caution": "The crystal's structure or ground state is in some doubt; see the notes after the results.", "structure": {"cell": {"a": 9.171}, "sites": [["Sc", "4a", 0, 0, 0], ["Sc", "24d", 0, 0.25, 0.25], ["Sn", "4b", 0.5, 0.5, 0.5]], "relaxed_in": "r²SCAN", "starting_structure": "a calculated one from the Alexandria database"}, "ground_state": {"method": "r²SCAN", "program": "dft", "energy_above_hull_meV_per_atom": 96, "magnetic_order": "antiferromagnetic", "kind_of_order_is_decided_in_this_method": false}, "notes_on_the_results": {"notes": ["The anisotropy is not settled, since the spins' response to spin–orbit coupling could not be solved.", "The remaining notes are on the crystal's structure and ground state.", "The magnetic order is undecided, since the lowest states are too close to rank with confidence."]}, "run_times": {"this_calculation": ["r²SCAN single point with force-theorem magnetic anisotropy, stopped by an error (16 atoms, 108 k-points, spin-polarised): 39 s on 16 vCPUs (AMD EPYC)."]}}